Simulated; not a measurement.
{"formula": "Ca3AlP3", "space_group": "Pnma", "property": "point defect", "of": {"defect": "interstitial P"}, "method": {"name": "r²SCAN supercell at one k-point, searched from several starting structures in PBEsol, corrected for its size, and set against HSE06's band edges", "program": "VASP 6.6.1, with our DFT code for the band edges and the permittivity, and pydefect 0.10.1 for the correction"}, "notes": ["Charges from +3 to −3 were calculated, in a supercell of 84 atoms whose images lie 12.0 Å apart. There, at one mean-value k-point, away from Γ, VASP relaxed 23 defect structures with PBEsol, and then, with r²SCAN, the best at each charge that the defect held. A relaxation stops, often at its first step in the second functional, once it is predicted to gain under 4 meV more in the first or 8 meV in the second, and that gain is counted. One that runs out of steps may have up to 50 meV left. The size correction (after Kumagai and Oba) uses a static permittivity of 15.0 to 16.9 by axis.", "The remaining notes are on the crystal's structure and ground state.", "The gap in r²SCAN is typically 20 to 30% too narrow, by our tests."], "caution": "Some of these results are doubtful; see the notes after them.", "values": {"host_band_gap_eV": 1.56, "stable_charges": [3, 2, 1, 0, -1], "further_charges_may_be_stable": true, "transition_levels": [{"charges": "+3/+2", "above_valence_band_eV": 0.25, "below_conduction_band_eV": 1.3}, {"charges": "+2/+1", "above_valence_band_eV": 0.35, "below_conduction_band_eV": 1.21}, {"charges": "+1/0", "above_valence_band_eV": 0.82, "below_conduction_band_eV": 0.74}, {"charges": "0/-1", "above_valence_band_eV": 1.09, "below_conduction_band_eV": 0.47}], "formation_energy_with_fermi_level_at_valence_band_top_eV": {"+3": 0.44, "+2": 0.7, "+1": 1.04, "0": 1.86, "-1": 2.95}, "formation_energy_with_fermi_level_in_mid_gap_eV": 1.82, "growth_for_these_energies": {"favours_the_defect": "most", "chemical_potentials_from_elements_at_0_K_eV": {"P": -0.57}, "in_equilibrium_with": ["solid Ca₃Al₂P₄ from the Materials Project", "solid CaP from the Materials Project"]}, "opposite_growth": {"chemical_potentials_from_elements_at_0_K_eV": {"P": -2.13}, "in_equilibrium_with": ["solid CaAl₂ from the Materials Project", "solid Ca₃P₂ from OQMD"], "adds_to_formation_energy_eV": 1.56}, "unpaired_electrons": {"+3": 0, "+2": 1, "+1": 0, "0": 1, "-1": 0}, "capture_of_a_carrier": {"charge_before": 0, "captures": "hole", "zero_phonon_line_eV": 0.82, "relaxation_energy_eV": 0.44, "mean_phonon_energy_meV": 26, "huang_rhys_factor": 16.6, "classical_barrier_to_nonradiative_capture_eV": 0.08, "emission_peak_if_radiative_eV": 0.38, "emission_width_at_300_K_eV": 0.37}}, "structure": {"cell": {"a": 11.985, "b": 4.072, "c": 13.081}, "sites": [["Ca", "4c", 0.0716, 0.25, 0.1043], ["Ca", "4c", 0.2732, 0.25, 0.2902], ["Ca", "4c", 0.3548, 0.25, 0.001], ["Al", "4c", 0.0568, 0.25, 0.7027], ["P", "4c", 0.0414, 0.25, 0.3506], ["P", "4c", 0.0976, 0.25, 0.8822], ["P", "4c", 0.24, 0.25, 0.6271]], "relaxed_in": "r²SCAN", "starting_structure": "a calculated one from the Alexandria database"}, "ground_state": {"method": "r²SCAN", "program": "our DFT code", "energy_above_hull_meV_per_atom": 0, "magnetic_order": "none"}, "notes_on_the_results": {"notes": ["Aligned by the mean electrostatic potential, HSE06's valence-band top lies 0.27 eV below r²SCAN's, and its conduction-band bottom 0.09 eV above r²SCAN's, whose gap is 1.20 eV with the supercell's settings. Unless it is said below, a deep level stays put while those edges move, so its depth changes by that edge's shift.", "At a charge of −1, it has 1 P at 2.16 Å. At a charge of 0, with one unpaired electron and 36% of the atoms' spin on one P, it has 1 P at 2.17 Å. At a charge of +1, it has 3 P at 2.44 Å and 1 Ca at 2.72 Å. At a charge of +2, with one unpaired electron and 69% of the atoms' spin on four P, it has 3 P at 2.36 Å and 1 Ca at 2.70 Å. At a charge of +3, it has 3 P at 2.22 to 2.26 Å and 1 Ca at 2.67 Å.", "From its element at 0 K, whatever else that would form, it costs 0.57 eV less.", "At a charge of 0 the defect can capture a hole from the valence-band top, which frees 0.82 eV. The atoms then move, by 4.1 amu^½ Å in mass-weighted distance, and give 0.44 eV to phonons, so the emission peaks at 0.38 eV. Of that relaxation, 0.09 eV is the correction for the cell's size, mostly for the ions' polarisation beyond it. The motion and its forces are only those within the cell. By the forces that set off that motion, the phonons' mean energy is 26 meV, and so the Huang–Rhys factor is 17. That makes the band 0.25 eV wide at half its height in the cold, and 0.37 eV at 300 K. The two states' parabolas cross 0.08 eV up, which is the classical barrier to capture without light. Any error in HSE06's gap passes into these energies. Stiff modes rule the phonons' mean energy, so the Huang–Rhys factor is a lower bound. In our tests in GaN, this method's emission peaks were 0.15 to 0.9 eV too low.", "That near the valence-band top, and at so high a charge, (+3/+2) may not lie in the gap at all, given the error of the correction for the cell's size. The search stops at a charge of +3, though the defect has more electrons to lose. So a level may be missing, and the formation energy too high where the Fermi level is low. Not every starting structure settled in the search for a distortion that traps an electron at a charge of +1, so a lower state at a charge of 0 may have been missed.", "These further numbers aren't settled. At a charge of 0 the search for a trapped electron found one that is bound by 0.82 eV, but its level reached the gap's other edge, where this method can't follow it. The distortion that traps the electron costs 0.38 eV, so that its light would peak at 0.36 eV.", "The level (+3/+2) lies inside r²SCAN's own valence band, and would leave the gap if it moved with that edge to HSE06's. The charge +2 is stable by only 0.05 eV, which is within this method's error, so it may not be stable at all. Each charge's spin was chosen at a k-point that splits degenerate levels, and in PBEsol unless another came close there, so a higher one may be the true one. Only its likeliest places were calculated, so a lower one may have been missed. Only the nearest neighbours are listed, so longer bonds may be left out.", "The remaining notes are on the crystal's structure and ground state.", "Learned potentials relaxed some other structures of this formula and put them higher, and DFT didn't calculate them, so one may still be lower."], "on_the_method": {"known_error": "This sort of defect wasn't checked systematically, but donors' levels deeper than 0.1 eV were 0.4 eV from measured ones on average, and anion vacancies' 0.6 eV; formation energies were 0.5 eV off for Schottky and Frenkel pairs, nearly all in halides, and a like calculation of neutral oxygen vacancies was 0.8 eV off."}}, "run_times": {"this_property": ["Our DFT code, r²SCAN single point (28 atoms, 20 k-points): 18 s on 4 vCPUs (AMD EPYC).", "Our DFT code, HSE06 single point (28 atoms, 24 k-points): 2.5 min on 32 vCPUs (AMD EPYC).", "Our DFT code, r²SCAN single point with band energies (28 atoms, 32 k-points, bands at 4 k-points): 25 s on 4 vCPUs (AMD EPYC).", "Our DFT code, r²SCAN DFPT Γ-point phonons, permittivity and Born charges with their ground state (28 atoms, 40 k-points, further k-points of its own for the field's response): 2.8 min on 16 vCPUs (AMD EPYC).", "pydefect, finite-size charge corrections, 35 runs: 2 to 4 s each on 4 vCPUs, summing to 87 s.", "Its runs, timed or not, include those on the perfect crystal, and any on an element, but not those behind its hull of competing phases."]}}